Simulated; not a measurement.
{"formula": "IrBi2", "space_group": "P2_1/c", "property": "vacancy", "of": {"defect": "Ir vacancy", "charge": 0}, "method": {"name": "r²SCAN+rVV10 supercell, relaxed in a fixed cell", "program": "dft", "known_error": "In 25 pure metals the vacancy's energy was 0.3 eV from the measured one on average and up to 1.1 eV off; no alloy or metallic compound was checked, and of magnetic compounds only two oxides, whose O vacancies were 0.3 and 0.9 eV too high."}, "notes": ["It is in a supercell of 48 atoms that repeats every 10.0 Å.", "In the compound the chemical potential of Ir is at most its element's, and wherever it is lower, the vacancy costs less by as much.", "The values leave out spin–orbit coupling."], "caution": "The crystal's structure or ground state is in some doubt; see the notes after the results.", "values": {"formation_energy_with_its_atom_put_in_its_element_eV": 1.31, "the_same_with_no_atom_moved_eV": 1.53, "element_as": "fcc Ir (space group Fm-3m)", "change_of_net_moment_muB": 0.0}, "structure": {"cell": {"a": 6.91, "b": 6.814, "c": 6.995, "beta": 115.94}, "sites": [["Ir", "4e", 0.228, 0.0014, 0.2105], ["Bi", "4e", 0.1541, 0.6396, 0.325], ["Bi", "4e", 0.3537, 0.1388, 0.622]], "relaxed_in": "r²SCAN+rVV10", "starting_structure": "a calculated one from the Materials Project"}, "ground_state": {"method": "r²SCAN+rVV10", "program": "dft", "energy_above_hull_meV_per_atom": 0, "magnetic_order": "none"}, "notes_on_the_results": {"notes": ["Relaxing moves the nearest atoms: 6 Bi by between 0.18 Å inwards and 0.01 Å outwards.", "A learned potential (PET-OMat) gave DFT its first guess, and found no other low minimum by pushing the atoms around this vacancy.", "The remaining notes are on the crystal's structure and ground state.", "The ground state's bands, in r²SCAN+rVV10, touch or overlap only slightly, and that functional can close a real gap.", "Spin–orbit coupling takes the ground state's density of states at the Fermi level from 0.07 to 0.05 per eV per atom."]}, "run_times": {"this_property": ["The learned potential PET-OMat, relaxations of a supercell with a vacancy (47 atoms, 1 defect position): 28 s on 16 vCPUs (AMD EPYC).", "r²SCAN+rVV10 relaxation in a fixed cell, 2 runs (18 k-points, 5 steps): 67 s (48 atoms) and 70 s (47 atoms) on 16 vCPUs (AMD EPYC).", "r²SCAN+rVV10 single point, 5 runs: from 38 s (12 atoms, 588 k-points) to 5.7 min (47 atoms, 147 k-points) on 16 vCPUs (Intel Xeon), summing to 12 min.", "r²SCAN+rVV10 single point (12 atoms, 72 k-points): 32 s on 4 vCPUs (Intel Xeon).", "Together these used 3.9 vCPU-hours.", "Its runs, timed or not, include those on the perfect crystal, but not any shared ones behind its element's energy."]}}